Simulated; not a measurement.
{"formula": "CsS3", "space_group": "P-1", "property": "orbital make-up of the electronic states", "method": {"name": "r²SCAN+rVV10, with Löwdin's projections of the states", "program": "our DFT code", "known_error": "In our tests on 61 crystals, our DFT code and VASP agreed within 0.05 eV on a centre and 1 point on a share nine times in ten, but another choice of orbitals often changes a share by 10 to 60% of itself, and typically moves a centre by 0.1 eV, or by 0.3 for an early metal's d and 0.7 for a metal's p."}, "notes": ["Our DFT code projects the states on free atoms' orbitals, made orthogonal by Löwdin's method, and our own script averages over energy, so counts and shares are approximate.", "A shell's centre is the mean energy of the middle 80% of its filled states, over all its element's atoms, and its marks are the means around their 10% and 90% points. Its count includes its share of the bonds, so a formally empty shell has one too.", "Energies are from the valence-band top, and states are counted down to −17 eV. A shell may have gaps between its marks, so its centre is a mean and needn't be a level. Weight in a distant band can pull a mark far out, and the centre too.", "The shares of the highest filled and the lowest empty state are means over any states that are degenerate with them. Those within 0.3 eV can differ, since a flatter band nearby can outweigh that state.", "The rest of the states lies in shells that aren't named, such as most elements' outer s, or in no orbital, as between the atoms. Most metals' empty p shells aren't projected on, so their neighbours' counts and shares take in part of that weight.", "The empty d shell of Cs isn't projected on, so the other atoms' shares take in part of that weight.", "These states are calculated without spin–orbit coupling, which would split Cs 5p.", "The remaining notes are on the crystal's structure and ground state.", "A crystal with this formula and space group has been made, but this one began from another, predicted structure, and needn't have the same arrangement of atoms.", "The gap in r²SCAN+rVV10 is typically 20 to 30% too narrow, by our tests."], "caution": "The crystal's structure or ground state is in some doubt; see the notes after the results.", "values": {"filled_shells": {"Cs 5p": {"electrons_per_atom": 6.0, "centre_eV": -8.09, "lower_mark_eV": -8.5, "upper_mark_eV": -7.7}, "S 3p": {"electrons_per_atom": 4.3, "centre_eV": -3.29, "lower_mark_eV": -8.4, "upper_mark_eV": -0.5}}, "shares_within_0.3_eV_of_the_valence_band_top_percent": {"S 3p": 95, "the rest": 5}, "shares_within_0.3_eV_of_the_conduction_band_bottom_percent": {"S 3p": 80, "the rest": 20}, "shares_of_the_highest_filled_state_percent": {"S 3p": 95, "the rest": 5}, "shares_of_the_lowest_empty_state_percent": {"S 3p": 76, "the rest": 24}}, "structure": {"cell": {"a": 6.061, "b": 8.544, "c": 9.773, "alpha": 88.23, "beta": 91.06, "gamma": 84.38}, "sites": [["Cs", "2i", 0.2247, 0.253, -0.0381], ["Cs", "2i", 0.4622, 0.2733, 0.525], ["S", "2i", 0.1317, 0.6403, 0.7257], ["S", "2i", -0.0143, 0.1418, 0.374], ["S", "2i", 0.0634, 0.538, 0.3214], ["S", "2i", 0.1534, 0.9891, 0.2438], ["S", "2i", 0.2993, 0.5635, 0.1797], ["S", "2i", 0.5225, 0.9656, 0.7607]], "relaxed_in": "r²SCAN+rVV10", "starting_structure": "a calculated one from the Open Quantum Materials Database"}, "ground_state": {"method": "r²SCAN+rVV10", "program": "our DFT code", "energy_above_hull_meV_per_atom": 22, "magnetic_order": "none"}, "notes_on_the_results": {"notes": ["The highest energy at which Cs 5p holds most of the states is −7.84 eV, and the next band begins 1.30 eV above that.", "The remaining notes are on the crystal's structure and ground state.", "The crystal's relaxation moved far from the starting structure.", "The crystal lies 22 meV per atom above another structure of this formula, a measured one (COD 2310719) in space group P-1 too but with its atoms arranged differently."]}, "run_times": {"this_property": ["Our DFT code, r²SCAN+rVV10 single point with density of states (16 atoms, 36 k-points, 378-point k-mesh for the density of states): 71 s on 16 vCPUs (Intel Xeon)."]}}